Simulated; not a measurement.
{"formula": "RbZnInI4", "space_group": "P2_1/m", "property": "Bader charges", "method": {"name": "r²SCAN+rVV10, with Bader's analysis of the density", "program": "our DFT code", "known_error": "In our tests on over 100 crystals, our DFT code's and VASP's mean charges of an element differed by 0.01 e in the median, and by about 0.3 e at most, in perchlorates, where our DFT code's match a calculation with all the electrons."}, "notes": ["A Bader charge is not an oxidation state: in a salt it's usually smaller, and in an alloy it also counts how the atoms share the space.", "Our own script averages the atoms' charges, and gives any maximum of the density on a bond between two like atoms of a non-metal or metalloid to those atoms.", "The values leave out spin–orbit coupling.", "The remaining notes are on the crystal's structure and ground state.", "The gap of a halide in r²SCAN+rVV10 is typically 25 to 35% too narrow, by our tests.", "With spin–orbit coupling a gap in r²SCAN+rVV10 is usually too narrow, so it needn't be nearer the real one than the gap without."], "values": {"mean_charges_e": {"Rb": 0.83, "Zn": 0.79, "In": 0.69, "I": -0.58}, "mean_basin_volumes_Å3": {"Rb": 29.5, "Zn": 15.2, "In": 33.5, "I": 50.4}}, "structure": {"cell": {"a": 7.558, "b": 7.926, "c": 9.888, "beta": 109.14}, "sites": [["Rb", "2e", 0.1985, 0.25, 0.0392], ["Zn", "2e", 0.7873, 0.25, 0.2177], ["In", "2e", 0.2664, 0.25, 0.5739], ["I", "2e", 0.5714, 0.25, 0.3729], ["I", "2e", 0.6291, 0.25, 0.9397], ["I", "4f", 0.0208, 0.5053, 0.2896]], "relaxed_in": "r²SCAN+rVV10", "starting_structure": "a calculated one from the Alexandria database"}, "ground_state": {"method": "r²SCAN+rVV10", "program": "our DFT code", "energy_above_hull_meV_per_atom": 17, "magnetic_order": "none"}, "run_times": {"this_property": ["Our DFT code, r²SCAN+rVV10 single point with Bader charges (14 atoms, 72 k-points): 12 s on 16 vCPUs (AMD EPYC)."]}}